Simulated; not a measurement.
{"formula": "SrMnAsF", "space_group": "P4/nmm", "property": "electric field gradients and quadrupole couplings", "method": {"name": "r²SCAN", "program": "dft", "known_error": "In our tests on 74 crystals, none a known magnet or with a U, 83 quadrupole couplings lay typically 10% from the measured ones, but small ones can be far off, and in four salts with nearly degenerate d orbitals Fe's Mössbauer splittings were mostly 1.6 to 3 times too large."}, "notes": ["The gradients are for atoms at rest. Vzz is the tensor's principal value of largest size. A coupling is the size of eQVzz/h, for the isotope's tabulated quadrupole moment Q (Stone, IAEA, INDC(NDS)-0833, 2021).", "The gradients are those of the magnetic state, whose order, uneven filling of the orbitals or slight distortion can give a site a gradient or an asymmetry that the structure's symmetry forbids. Where it makes a site's atoms differ, the largest is given. An NQR line leaves out the hyperfine field of that order, which would split it.", "The remaining notes are on the crystal's structure and ground state.", "r²SCAN can choose the wrong magnetic order, or give one to a crystal that really has none."], "caution": "The crystal's structure or ground state is in some doubt; see the notes after the results.", "values": {"sites": {"Sr": {"Vzz_1e21_V_per_m2": 1.29, "asymmetry": 0.0, "isotope": "87Sr", "quadrupole_coupling_size_MHz": 9.52, "highest_NQR_line_MHz": 1.59}, "Mn": {"Vzz_1e21_V_per_m2": 1.9, "asymmetry": 0.0, "isotope": "55Mn", "quadrupole_coupling_size_MHz": 15.2, "highest_NQR_line_MHz": 4.55}, "As": {"Vzz_1e21_V_per_m2": -3.12, "asymmetry": 0.0, "Vzz_axis": "along c", "isotope": "75As", "quadrupole_coupling_size_MHz": 23.5, "highest_NQR_line_MHz": 11.7}, "F": {"Vzz_1e21_V_per_m2": 0.5, "asymmetry": 0.0}}}, "structure": {"origin_choice": 2, "cell": {"a": 4.129, "c": 9.104}, "sites": [["Sr", "2c", 0.25, 0.25, 0.3485], ["Mn", "2a", 0.75, 0.25, 0], ["As", "2c", 0.25, 0.25, 0.835], ["F", "2b", 0.75, 0.25, 0.5]], "relaxed_in": "r²SCAN", "starting_structure": "a calculated one from the Open Quantum Materials Database"}, "ground_state": {"method": "r²SCAN", "program": "dft", "energy_above_hull_meV_per_atom": 0, "magnetic_order": "antiferromagnetic"}, "notes_on_the_results": {"notes": ["By Löwdin's projections, As's p orbital along the axis of Vzz holds 1.46 electrons, and the two across it 1.42 each on average. These counts move charge from anions to cations, so they compare only between sites with like neighbours, and to about 0.03 electron. In our tests an imbalance of under 0.2 electron followed the gradient poorly.", "The remaining notes are on the crystal's structure and ground state.", "Without a U, the gap in r²SCAN of a compound with moments on an open d shell can be several times too narrow."]}, "run_times": {"this_property": ["r²SCAN single point with electric field gradients (8 atoms, 256 k-points, spin-polarised): 41 s on 4 vCPUs (AMD EPYC).", "r²SCAN single point (8 atoms, 256 k-points, spin-polarised): 52 s on 4 vCPUs (AMD EPYC).", "Together these used 6.2 vCPU-minutes."]}}